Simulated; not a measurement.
{"formula": "NbRu4Ga3", "space_group": "Pmmm", "property": "relaxed structure and formation energy", "method": {"name": "r²SCAN", "program": "dft", "known_error": "On alloys and other crystals with few anions or none in our tests, it missed measured formation enthalpies by 0.05 eV per atom and volumes by 1.5% on average. Its competing phases and elements may have used any of our builds. Put on one zero, their energies agreed within 0.13 meV per atom in nine of ten, but about one magnetic run in fifty ended in another state."}, "notes": ["A learned potential took the relaxation's first steps, and DFT finished it. No distortion of lower symmetry was looked for, except any that an order of spins or orbitals brings, so the crystal may be unstable against one.", "The hull is built from a list of measured and predicted phases of these elements, in the same method. Most of those were relaxed by a learned potential and then loosely by DFT, which in a few left the potential's cell as it was.", "In our tests the cohesive energies of 22 transition metals missed by 0.4 eV per atom on average, and a compound carries its elements' errors in proportion.", "The states at the Fermi level are averaged over about 0.1 eV.", "A label such as Ru1 counts that element's sites, in the structure's order.", "The formation energy is relative to bcc Nb, hcp Ru and α-Ga.", "Our list of phases has no other structure of this formula, so none was compared."], "structure": {"cell": {"a": 3.099, "b": 4.289, "c": 8.468}, "sites": [["Nb", "1a", 0, 0, 0], ["Ru", "1f", 0.5, 0.5, 0], ["Ru", "1h", 0.5, 0.5, 0.5], ["Ru", "2s", 0.5, 0, 0.2512], ["Ga", "1c", 0, 0, 0.5], ["Ga", "2r", 0, 0.5, 0.2526]], "relaxed_in": "r²SCAN", "before_relaxation": {"source": "a calculated one from the Alexandria database", "space_group": "Pmmm", "cell": {"a": 3.135, "b": 4.327, "c": 8.55}, "sites": [["Nb", "1a", 0, 0, 0], ["Ru", "1f", 0.5, 0.5, 0], ["Ru", "1h", 0.5, 0.5, 0.5], ["Ru", "2s", 0.5, 0, 0.2518], ["Ga", "1c", 0, 0, 0.5], ["Ga", "2r", 0, 0.5, 0.2521]]}}, "values": {"formation_energy_eV_per_atom": -0.421, "energy_above_hull_meV_per_atom": 53, "cohesive_energy_eV_per_atom": 5.44, "band_gap_eV": 0.0, "states_at_fermi_level_per_eV_per_atom": 0.46, "unenhanced_sommerfeld_coefficient_mJ_per_K2_per_mol_of_atoms": 1.08, "density_g_per_cm3": 10.42, "volume_Å3_per_atom": 14.07, "magnetic_order": "none", "dimensions_of_bonding": 3, "is_polar": false, "nearest_neighbours_Å": {"Ru–Ga": 2.61, "Nb–Ru": 2.63}, "neighbours": {"Nb": "8 Ru (4 at 2.63 and 4 at 2.65 Å), 4 Ga at 3.03 Å and 2 Nb at 3.10 Å", "Ru1": "4 Ga at 2.64 Å, 4 Nb at 2.65 Å and 6 Ru (4 at 3.02 and 2 at 3.10 Å)", "Ru2": "8 Ga (4 at 2.61 and 4 at 2.65 Å) and 6 Ru (4 at 3.01 and 2 at 3.10 Å)", "Ru3": "6 Ga (2 at 2.62 and 4 at 2.65 Å), 2 Nb at 2.63 Å and 6 Ru (2 at 3.01, 2 at 3.02 and 2 at 3.10 Å)", "Ga1": "8 Ru (4 at 2.62 and 4 at 2.65 Å) and 4 Ga at 3.00 Å", "Ga2": "8 Ru (2 at 2.61, 2 at 2.64 and 4 at 2.65 Å), 2 Ga at 3.00 Å and 2 Nb at 3.03 Å"}, "lowest_mixture_of_other_formulas": [{"formula": "NbRu6Ga5", "space_group": "Cmmm", "share_of_atoms": 0.75, "formation_energy_eV_per_atom": -0.436, "structure_is_from": "Alexandria"}, {"formula": "Ru2NbGa", "space_group": "Fm-3m", "share_of_atoms": 0.25, "formation_energy_eV_per_atom": -0.587, "structure_is_from": "the Materials Project"}], "energy_above_that_mixture_meV_per_atom": 53}, "notes_on_the_results": {"notes": ["No lower state came from starting with parallel or opposed spins."]}, "run_times": {"relaxation_and_ground_state": ["The learned potential PET-MAD, first guess at the structure, which DFT may not use (8 atoms): 20 s on 4 vCPUs (AMD EPYC).", "r²SCAN single point, 9 runs (8 atoms): from 8 s (288 k-points, light settings) to 16 s (704 k-points) on 4 vCPUs (AMD EPYC), summing to 1.7 min.", "r²SCAN single point, 5 runs (16 atoms, spin-polarised, light settings): from 9 s (144 k-points) to 13 s (189 k-points) on 16 vCPUs (AMD EPYC), summing to 57 s.", "r²SCAN relaxation (8 atoms, 324 k-points, 5 steps): 6 s on 16 vCPUs (AMD EPYC).", "r²SCAN single point with band energies (8 atoms, 420 k-points, bands at 338 k-points): 9 s on 16 vCPUs (AMD EPYC).", "Together these used 27 vCPU-minutes."]}}